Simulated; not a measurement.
{"formula": "Bi3O2F5", "space_group": "Pnma", "property": "large polarons", "method": {"name": "r²SCAN, by Fröhlich's model and Feynman's solution of it, from the band masses, the Born charges and the vibrations at Γ", "program": "dft", "known_error": "In our tests on six simple semiconductors and halides, the electrons' coupling lay within 20% of the value that follows from measurements in five (listed by Devreese, arXiv:cond-mat/0004497) and was half of it in CuCl (whose measured phonon we took from memory), and holes, edges of d or f bands and compounds of Pb, Bi or Po weren't tested."}, "notes": ["Spin–orbit coupling is left out. Where an edge is made of the levels of Bi, other than s levels, it can change that carrier's mass severalfold, and the other values change with the mass.", "Masses are in electron masses, at the polar phonons' energy from each band edge, and α is the Fröhlich coupling. The model leaves out short-range forces, which can trap a carrier whatever its α.", "Here k is in the reciprocal vectors of the cell that is given.", "The remaining notes are on the crystal's structure and ground state.", "With spin–orbit coupling a gap in r²SCAN is usually too narrow, so it needn't be nearer the real one than the gap without."], "caution": "Some of these results are doubtful; see the notes after them.", "values": {"electron_frohlich_coupling": null, "electron_polaron_binding_meV": null, "electron_polaron_mass_m_e": null, "hole_frohlich_coupling": null, "hole_polaron_binding_meV": null, "hole_polaron_mass_m_e": null, "mean_longitudinal_polar_phonon_meV": null}, "structure": {"cell": {"a": 5.547, "b": 17.622, "c": 6.014}, "sites": [["Bi", "4c", 0.2422, 0.25, 0.0405], ["Bi", "8d", 0.1965, 0.5989, 0.964], ["O", "8d", 0.0171, 0.1706, 0.2641], ["F", "4c", 0.323, 0.25, 0.5875], ["F", "8d", 0.0752, 0.02, 0.2132], ["F", "8d", 0.1566, 0.1268, 0.8487]], "relaxed_in": "r²SCAN", "starting_structure": "a calculated one from the Materials Project"}, "ground_state": {"method": "r²SCAN", "program": "dft", "energy_above_hull_meV_per_atom": 16, "magnetic_order": "none"}, "notes_on_the_results": {"notes": ["A vibration at Γ is imaginary, at 58i cm⁻¹, so the crystal would distort. That vibration's kinetic energy is 66% Bi and 33% F.", "ε∞ is 3.96. What follows is for the undistorted crystal, and leaves out any vibration that stays imaginary with the long wave's own field. By the others, 1/ε∞ − 1/ε₀, as a mean over directions, is 0.223. The longitudinal polar modes that screen most lie between 33 and 65 meV. Of all this, only ε∞ counts as a value.", "Electrons, at Γ: the conductivity mass is 0.77, and α uses ⟨√m⟩² = 0.77. Summed over the polar modes, α is 3.34, and with a mean phonon of 49 meV the length √(ħ/2mω) is 10.1 Å. The polaron is bound by 170 meV, and its mass is 1.6. None of these numbers for the electrons counts as a value, since the crystal would distort.", "Holes, at the zone-boundary point k = (0, 0.5, 0.5): the conductivity mass is 5.4, and α uses ⟨√m⟩² = 21, over 2 bands. Summed over the polar modes, α is 17.59, and with a mean phonon of 48 meV the length √(ħ/2mω) is 1.9 Å. The polaron is bound by 1720 meV, and its mass is 2500. With the band's anisotropy, the coupling is taken to add to the polaron's mass as α = 13.34 would in a round band. The bands' mixing, which is left out, would make the polaron heavier. By direction and band, the masses run from about 4.1 to 380 or more, so one mass stands for them only roughly. The polaron's binding and mass are unsure, since so strongly coupled a carrier may well trap itself and hop, which a large polaron's model doesn't describe. None of these numbers for the holes counts as a value, since the crystal would distort, and since in some directions their band turns back short of the energy at which its mass is fitted, which can make the conductivity mass several times too light, and since in r²SCAN another valley at a point near k = (0.38, 0, 0), or a flat stretch of the band, lies within 0.05 eV of their edge, and the model leaves that out.", "The remaining notes are on the crystal's structure and ground state.", "Learned potentials relaxed some other structures of this formula and put them higher, and DFT didn't calculate them, so one may still be lower.", "The ground state's band edges weren't searched for again with spin–orbit coupling, so its gap with that may be too wide.", "Without spin–orbit coupling, a wide gap in r²SCAN of an oxide of Bi is typically within about 10% of the measured edge of absorption."]}, "run_times": {"this_property": ["r²SCAN DFPT Γ-point phonons, permittivity and Born charges with their ground state (40 atoms, 18 k-points, further k-points of its own for the field's response): 6.5 min on 16 vCPUs (Intel Xeon).", "r²SCAN single point with band energies, 4 runs (40 atoms, 18 k-points): from 6 s (bands at 7 k-points) to 20 s (bands at 56 k-points) on 16 vCPUs, summing to 57 s.", "Together these used 2.0 vCPU-hours."]}}